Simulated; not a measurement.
{"formula": "Ti3Co2Zn3", "space_group": "P-62m", "property": "altermagnetism and spin splitting", "method": {"name": "r²SCAN", "program": "dft", "known_error": "Its classing of a given order agreed with a second analysis for all 137 antiferromagnets in our tests, and r²SCAN overstated the largest splitting by 40% in the one metal that we set against photoemission (Yang et al., arXiv:2405.12575)."}, "notes": ["The remaining notes are on the crystal's structure and ground state.", "r²SCAN puts the magnetic metals Cr, Fe and Co too low in energy beside many of their compounds, so one that has been made can seem unstable, most of all where that element is among its competing phases.", "r²SCAN can give a metal moments that are too large, or that the real one lacks, and can choose the wrong order."], "caution": "Some of these results are doubtful; see the notes after them.", "structure": {"cell": {"a": 6.656, "c": 2.927}, "sites": [["Ti", "3f", 0.4252, 0, 0], ["Co", "2d", "1/3", "2/3", 0.5], ["Zn", "3g", 0.7732, 0, 0.5]], "relaxed_in": "r²SCAN", "starting_structure": "a calculated one from the Alexandria database"}, "values": {"is_altermagnet": true, "largest_spin_moment_within_a_sphere_μB": 0.72, "wave_type": "i", "mean_splitting_in_the_top_1_eV_of_filled_states_eV": 0.014, "mean_splitting_in_the_bottom_1_eV_of_empty_states_eV": 0.008, "largest_splitting_in_those_filled_states_eV": 0.128, "largest_spin_polarisation_of_a_current_percent": 0, "is_clearly_below_other_sorts_of_order": false, "best_other_order_less_best_altermagnet_meV_per_magnetic_atom": 2.6}, "ground_state": {"method": "r²SCAN", "program": "dft", "energy_above_hull_meV_per_atom": 65, "magnetic_order": "antiferromagnetic"}, "notes_on_the_results": {"notes": ["Those differ slightly, which adds to the error of any difference between the runs, and can by itself fail a check.", "In the calculated order, spins are parallel out to 2.93 Å, and opposed in all of the Co–Co pairs at 3.84 Å and in all at 4.83 Å. The real crystal's pattern can be another.", "It is an altermagnet, of i-wave type. No translation or inversion takes one spin's atoms to the other's, but a twofold rotation does. So the two spins' bands are split, with a sign that changes across six surfaces through Γ. Of the orders that were searched, the best that isn't an altermagnet lies within 4 meV per Co of it, which is too close to rank. That compares the best order of each sort on the structure and k-points of the search's rougher runs, and so leaves out what each gains by relaxing. An order that alternates from cell to cell is no altermagnet. For each of the 3 distinct ways to double the cell, the one that is most like this order was also run, with no atom moved from this order's own relaxed structure. The lowest of those, which alternates across the (100) planes, lies within 4 meV per Co of it, which is too close to rank. The energy that is given for the best other order counts the lowest of the doubled cells too.", "The splittings leave out spin–orbit coupling, and are between each band and the same band of the other spin at its k-point. A mean splitting is over a mesh of 1,009 k-points that is skewed to keep off the planes where symmetry allows no splitting. The largest splitting found in the top 1 eV of the filled states is 0.13 eV, between −0.50 and −0.37 eV from the Fermi level, at a point near k = (0.32, 0.16, 0.13). Bands are paired in order of energy, which understates a splitting where they cross. By its symmetry, a current is unpolarised in every direction. Here k is in the reciprocal axes of the conventional cell."]}, "run_times": {"this_property": ["r²SCAN single point with band energies (8 atoms, 1,088 k-points, bands at 504 k-points, spin-polarised): 27 s on 16 vCPUs (AMD EPYC).", "r²SCAN single point (8 atoms, 648 k-points, spin-polarised): 37 s on 4 vCPUs (AMD EPYC).", "r²SCAN single point (16 atoms, 324 k-points, spin-polarised): 47 s on 16 vCPUs (AMD EPYC).", "r²SCAN single point, 4 runs (16 atoms, 324 k-points, spin-polarised): 1.8 to 3.5 min each on 16 vCPUs (AMD EPYC), summing to 10 min.", "Together these used 3.1 vCPU-hours."]}}